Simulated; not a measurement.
{"step": "Si(CH3)2(CHCH2)* → Si(CH3)(CHCH2)* + CH3*", "face": "θ-CuAl₂(001)", "about": "Part of a network of reactions for the thermal atomic layer deposition of CuAl2 on itself. The slab was cut from the crystal at rev-vdW-DF2's lattice (a = 6.044, c = 4.870 Å), and is 7.1 Å thick, with its lowest 55% of atoms held and Al outermost. In rev-vdW-DF2 it had the lowest surface energy of 29 endings of 9 low-index faces that aren't polar, each in its smallest cell, at chemical potentials midway between those of the film's equilibria with its two neighbouring solids. In rev-vdW-DF2's tests of this slab with Cl, CO and an adatom, a finer k-mesh than the energies' moved an energy of adsorption by up to 0.07 eV (5.8%), a wider cell (where the site was the same) by 0.02 eV (1.8%), and more held layers by 0.10 eV (8.0%), where the percentages are of those energies' mean size. The film is taken to be this form of the crystal, though it may grow in another, or be amorphous.", "method": "Plane-wave PAW DFT in our DFT code. rev-vdW-DF2 made the structures and vibrations, from starts that learned potentials proposed, and r²SCAN+rVV10, optB88-vdW and RPBE are single points on those structures. optB88-vdW is close kin to rev-vdW-DF2, so their agreement shows little, and RPBE has no dispersion, so it binds large fragments too weakly. A star marks what is adsorbed. Each fragment is alone in its cell on a clean face, where a film that grows is crowded and rough. Energies are electronic, with no zero-point energy unless they say so. The slab is Al64Cu24, with its lowest 48 atoms held, in a cell of 1.46 nm² by 25 Å, with a dipole correction. Its k-mesh is 3×3 for structures and 3×3 for energies, which are extrapolated from a Gaussian smearing of 0.2 eV. Each energy had a search for lower electronic states. rev-vdW-DF2's also tested for a magnet, and the other methods have spin only where it found one. Wavenumbers are with the slab held still, so by the reduced mass the stretch of a bond to one of its atoms is too low, by up to about half where that atom is much the lighter. Reactants and products are each at their lowest found, and apart, from runs that aren't among those timed here. Atoms count as bonded within 1.22 times the sum of their covalent radii plus 0.1 Å, and hollows of different stacking aren't told apart.", "search": "The learned potential PET-MAD began 18 scans and 40 guesses with the bonds half made, and refined the lowest, which it also tried at 24 other places. Another learned potential climbed from 32 copies of the lowest tops. DFT tried 3 of the lowest paths, and a lower one may exist. Moves between sites and conformers are taken to be faster than the step. One calculator jumped between all these structures, which is the likely cause of any warning on its trajectory's energy.", "known_errors": ["Against 15 barriers of small molecules on Ru, Rh, Ir and NiAl, derived from measurements (three are those of functionals that match molecular beams, one of them RPBE), the mean absolute error was 0.41 eV (46% of the mean size) in rev-vdW-DF2, 0.50 (55%) in r²SCAN+rVV10, 0.35 (39%) in optB88-vdW and 0.16 (18%) in RPBE. On average rev-vdW-DF2 put the 7 from the gas 0.56 eV (77%) too low, the 5 splittings on the surface 0.29 eV (31%) too low and the 3 recombinations 0.28 eV (22%) too high. In rev-vdW-DF2, 29 differences between them of over 0.2 eV (0.87 on average) were 58% off, and 86% had the right sign. So rev-vdW-DF2 missed our pass mark (0.2 eV and 25%, with differences under 50% off and 85% right in sign). RPBE met it. Trends between faces are barely tested. No measured case had a halogen, a precursor or a large ligand, or was on Mo or a silicide.", "A random 162 steps were searched again on PET-MAD alone, about three times as hard and from another seed. In rev-vdW-DF2 its top was over 0.1 eV lower (about 14% of a typical barrier) in 24, and that much higher in 11. Only 10 of the lower ones were converged saddles that lead to the products, and those were at most 0.5 eV lower.", "As a test of the program alone, VASP made r²SCAN+rVV10 single points on the same structures for 1099 steps of smaller fragments without spin. Its barriers differed from our DFT code's by a mean 0.004 eV (0.6% of their mean size), and by at most 0.03."], "outcome": "The top is a saddle that was converged on DFT's forces, with a negative curvature along its mode. DFT relaxations from its two sides gave the structures before and after it. Those could stop at 0.05 eV/Å, so either may be a shelf and no true minimum.", "top_above_the_reactants_eV": {"rev-vdW-DF2": 1.03, "r²SCAN+rVV10": 1.24, "optB88-vdW": 1.06, "RPBE": 1.03, "range": "0.21 eV, 19% of their mean size (0.21 eV without RPBE)"}, "reaction_energy_eV": {"rev-vdW-DF2": 0.02, "r²SCAN+rVV10": 0.17, "optB88-vdW": -0.04, "RPBE": -0.12, "range": "0.29 eV, of values near zero (0.21 eV without RPBE)", "signs": "differ"}, "rates": {"about": "By transition-state theory, at kT/h over the highest in free energy of the top and the two sides, with no tunnelling, diffusion or count of equivalent paths. Where two fragments meet, a constant is per site, and is to be multiplied by both coverages. The adsorbate's atoms vibrate harmonically on a rigid slab, with imaginary modes and those under 50 cm⁻¹ raised to that, which understates the entropy of what is loosely bound.", "°C": [200, 300, 400], "forward": {"rev-vdW-DF2_zero_point_change_to_the_top_eV": -0.06, "rev-vdW-DF2_prefactor_over_the_top_at_300_°C_per_s": "4.9e+12", "log10_rate_constant_per_s": {"rev-vdW-DF2": [2.3, 4.2, 5.5], "r²SCAN+rVV10": [0.1, 2.3, 3.9], "optB88-vdW": [2.0, 3.9, 5.3], "RPBE": [2.3, 4.2, 5.5], "range": [2.2, 1.9, 1.6], "range_without_RPBE": [2.2, 1.9, 1.6]}}, "backward": {"rev-vdW-DF2_zero_point_change_to_the_top_eV": -0.01, "rev-vdW-DF2_prefactor_over_the_top_at_300_°C_per_s": "7.9e+11", "log10_rate_constant_per_s": {"rev-vdW-DF2": [1.3, 3.1, 4.4], "r²SCAN+rVV10": [0.7, 2.6, 4.0], "optB88-vdW": [0.3, 2.3, 3.8], "RPBE": [-0.3, 1.8, 3.3], "range": [1.6, 1.3, 1.1], "range_without_RPBE": [1.0, 0.8, 0.6]}}}, "in_rev-vdW-DF2": {"apart": {"Si(CH3)2(CHCH2)*": "C to 1 Al (×2); Si to 1 Al", "Si(CH3)(CHCH2)*": "C to 1 Al (×2); Si to 3 Al", "CH3*": "C to 1 Al"}, "along_the_path": {"before": {"eV_against_the_top_on_the_structures_mesh": -0.89, "parting_Si6–C7_Å": 1.9, "bonded": "C to 1 Al (×2); Si to 1 Al"}, "top": {"eV_against_the_top_on_the_structures_mesh": 0.0, "parting_Si6–C7_Å": 2.65, "bonded": "C to 1 Al (×3); Si to 2 Al"}, "after": {"eV_against_the_top_on_the_structures_mesh": -0.65, "parting_Si6–C7_Å": 4.54, "bonded": "C to 1 Al (×3); Si to 3 Al"}}, "at_the_top": {"bonds_to_the_slab_Å": {"C1–Al(s)": [2.04], "C4–Al(s)": [2.06], "Si6–Al(s)": [2.41, 2.93], "C7–Al(s)": [2.08]}, "own_bonds_Å": {"C1–C4": 1.55, "C4–Si6": 1.87, "Si6–C11": 1.89}, "bader_charge_e": -2.23, "bader_charges_e": {"C1": -0.61, "C4": -1.33, "Si6": 1.11, "C7": -0.71, "C11": -0.71}, "work_function_eV": {"clean": 4.06, "with_it": 3.85}, "largest_move_of_a_slab_atom_Å": 0.57, "wavenumbers_cm-1": "141i 71 108 132 139 158 177 198 247 259 343 390 430 482 512 587 626 643 656 706 761 838 943 987 1064 1153 1163 1214 1373 1386 1395 1401 1403 2872 2882 2891 2915 2930 2964 3004 3014 3026", "structure_Å": "C1 0.00 0.00 2.22; H2 -0.17 -1.07 2.44; H3 -0.54 0.56 3.01; C4 1.52 0.30 2.21; H5 2.04 -0.18 3.06; Si6 2.03 2.10 2.20; C7 -0.24 3.42 2.54; H8 0.32 4.24 3.02; H9 -1.30 3.73 2.49; H10 -0.24 2.54 3.21; C11 2.62 2.68 3.90; H12 1.90 2.44 4.69; H13 2.83 3.76 3.91; H14 3.56 2.15 4.12; Al(s) -0.84 0.42 0.41; Al(s) 2.15 -0.35 0.36; Al(s) 0.06 3.41 0.48; Al(s) 3.01 2.78 0.10"}}, "run_times": ["a search for a fragment's poses with the learned potential PET-MAD (102 atoms): 637 s on 16 vCPUs (AMD EPYC).", "a search for a step's saddles with the learned potential PET-MAD (102 atoms): 780 s on 16 vCPUs (AMD EPYC).", "rev-vdW-DF2 search for a saddle and its ends in our DFT code, with the learned potential PET-MAD choosing the steps (102 atoms): 2,174 s on 16 vCPUs (AMD EPYC).", "rev-vdW-DF2 relaxation of a slab in our DFT code (88 atoms): 45 s on 16 vCPUs (AMD EPYC).", "rev-vdW-DF2 single point on a slab in our DFT code, with a search for lower electronic states, 3 runs (88 to 102 atoms): 29 to 417 s each on 16 vCPUs (AMD EPYC).", "r²SCAN+rVV10 single point on a slab in our DFT code, with a search for lower electronic states, 2 runs (88 to 102 atoms): 112 to 214 s each on 16 vCPUs (AMD EPYC).", "optB88-vdW single point on a slab in our DFT code, with a search for lower electronic states, 2 runs (88 to 102 atoms): 32 to 88 s each on 16 vCPUs (AMD EPYC).", "RPBE single point on a slab in our DFT code, with a search for lower electronic states, 2 runs (88 to 102 atoms): 34 to 67 s each on 16 vCPUs (AMD EPYC).", "searches for saddles and their ends with a learned potential, and not DFT (102 atoms): 8 s on one shared H100.", "rev-vdW-DF2 force constants of an adsorbate by finite differences in our DFT code, 3 runs (102 atoms): 938 to 1,100 s each on 16 vCPUs (AMD EPYC)."]}